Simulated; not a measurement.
{"formula": "AuIn2Ga2", "space_group": "P4/mbm", "property": "plasma frequency and Fermi velocity", "method": {"name": "r²SCAN", "program": "The DFT code and BoltzTraP2 26.3.1", "known_error": "In our tests on 28 metals, its plasma frequencies missed the measured ones by 13% in the median and were mostly too high, most of all in the magnets Fe and FeSn, at 1.7 and 2.6 times the measured."}, "notes": ["BoltzTraP2 interpolated the bands from 1540 irreducible k-points. The sums over the Fermi surface are at 300 K, without spin–orbit coupling. The plasma frequency is Drude's, unscreened. All electrons are taken to have one mean free path λ, which isn't calculated. Correlations that make electrons heavier are left out."], "structure": {"cell": {"a": 6.705, "c": 4.74}, "sites": [["Au", "2a", 0, 0, 0], ["In", "4h", 0.1762, 0.6762, 0.5], ["Ga", "4g", 0.3637, 0.8637, 0]], "relaxed_in": "r²SCAN", "starting_structure": "a calculated one from the Alexandria database"}, "values": {"plasma_frequency_eV": 7.23, "rms_fermi_velocity_1e5_m_per_s": 10.8, "resistivity_times_mean_free_path_1e-16_ohm_m2": 10.9, "lowest_plasma_frequency_eV": 6.83, "highest_plasma_frequency_eV": 7.97, "resistivity_times_mean_free_path_along_best_axis_1e-16_ohm_m2": 9.18, "resistivity_times_mean_free_path_along_worst_axis_1e-16_ohm_m2": 12.0}, "ground_state": {"method": "r²SCAN", "program": "dft", "energy_above_hull_meV_per_atom": 153, "magnetic_order": "none"}, "notes_on_the_results": {"notes": ["The plasma frequency is 6.83 eV in the ab plane and 7.97 along c, with a root mean square of 7.23. On their own k-mesh, these sums have 0.36 states per eV and atom at the Fermi level.", "The resistivity times λ is 12.0 × 10⁻¹⁶ Ω m² in the ab plane and 9.18 along c, with a harmonic mean of 10.9."]}, "run_times": {"this_property": ["r²SCAN single point with band energies (10 atoms, 216 k-points, bands at 48 k-points): 16 s on 4 vCPUs (AMD EPYC).", "r²SCAN single point with band energies, 8 runs (10 atoms, 216 k-points): from 7 s (bands at 252 k-points) to 46 s (bands at 320 k-points) on 16 vCPUs, summing to 3.3 min.", "BoltzTraP2, band interpolation and Boltzmann transport, 5 runs (10 atoms, 8 bands): from 12 s (48 irreducible k-points) to 34 s (1,540 irreducible k-points) on 4 vCPUs (AMD EPYC), summing to 98 s.", "Together these used 60 vCPU-minutes."]}}